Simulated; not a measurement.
{"material": "amorphous Zr₂Al₂O₇", "defect": "C in place of Al", "method": "These results are calculated by density functional theory, in the hybrid HSE06 unless a key names another functional. The film is modelled by 6 periodic cells, with no surface, which were chosen from 8 for a low energy and a wide gap. First the learned potential PET-MAD-S 1.6 quenched them from the melt at about 60 K/ps, with springs to keep hot anions from pairing. r²SCAN then aged each by keeping whichever of over 100 local disturbances lowered it, and r²SCAN+rVV10 relaxed it to zero stress. Plain r²SCAN then relaxed its atoms once more. Each site is a random Al atom of a cell. The film only relaxes about the defect, and isn't melted or annealed with it, so an impurity that was there during growth may be bonded otherwise. Our plane-wave PAW DFT code relaxed each charge at fixed volume and spin, first in r²SCAN (500 eV) from distorted starts and from the neighbouring charges' structures, and then in HSE06 (450 eV) from the best of those, at Γ. Spin–orbit coupling and zero-point motion are left out. Charged cells have Kumagai and Oba's correction, and vertical levels that of Gake et al., both in our own code, with the film's dielectric constants from perturbation theory in r²SCAN, at Γ in one to three of its cells.", "known_error": "In our tests, mostly on vacancies, H and main-group guests in oxides and nitrides, a site's thermodynamic level in HSE06 moved by 0.05 eV in VASP at the same structures (root mean square), by 0.2 in a cell four times as large, and by 0.2 with 60% more starts, which moved a mean of six sites by 0.1. Most hardly moved, and a few by 1 eV or more. Those starts moved HSE06's vertical levels by 0.4 eV, and formation energies in both HSE06 and r²SCAN by 0.2, apart from two sites in Si₃N₄. Where we compared them, HSE06's gaps of such cells lay from about 1.5 eV under measured ones (SiO₂ and AlN) to about 1 over (Nb₂O₅), so whether a level near an edge is in a real film's gap isn't settled.", "check_against_measurements": "In HSE06, eleven vertical levels in amorphous oxides were 0.9 eV from measured absorption, photoemission and detrapping energies (root mean square), which misses our bar of 0.6, though an absorption also has the attraction that these leave out. The error in a change was 1.2 eV, against 2.1 for predicting none. HSE06's thermodynamic levels in two silicate glasses failed against redox potentials in melts: under 80% of pairs were in order, and changes were worse than predicting none. A melt compensates each charge and these cells don't, and the errors follow the defect's charge, by about 1 eV for each unit.", "definitions": "A level is the Fermi level at which two relaxed charges are equal in energy, whatever barrier lies between them. A vertical level keeps the atoms of its first charge, and has no attraction between electron and hole. Each method's edges are its own highest filled and lowest empty levels of the same cell with nothing added. They can be tail states, and they and the film's own traps can lie on the miscoordinated atoms that a fast quench leaves. U is the level at which a charge gains an electron less that at which it loses one. It is given only at sites where every carrier is on or beside the defect, and the spin on the C changes in both steps with no bond between anions made or broken, so its mean needn't be the difference of the mean levels. A carrier counts as spread if under about half of it lies in a sphere of 15 atoms' volume. So small a cell can't hold a shallow, hydrogen-like state. A state with no unpaired electron is spin-restricted. Each method has its own state of each charge, which is the lowest that it found, except that one with a spread carrier has to be 0.7 eV lower to count, and one with a carrier trapped elsewhere 0.5 eV. Charges that weren't tried can be lower, as the film itself can trap further carriers. A bond is any contact within 0.45 Å of the covalent radii's sum that no third atom bridges at over 80°. Formation energies have the Fermi level at the method's own valence edge, and exchange atoms with graphite and fcc Al. They leave out what the glass itself gained, where undoing the defect shows a gain. If the C held all the change, its formal valence would be the charge plus 3. An atom's spin or share is that in its Voronoi cell.", "charges_tried": ["+1", "0", "−1"], "site": "6 of 6", "place_angstrom": [0.46, 10.47, 6.82], "bonds_of_the_Al_that_was_there_in_r2scan": "O at 1.72, O at 1.76, O at 1.78, O at 1.78 Å", "the_host_cells_atoms_by_number_of_bonds_in_r2scan": {"Al": {"4": 12, "5": 7, "6": 1}, "O": {"2": 2, "3": 62, "4": 5, "5": 1}, "Zr": {"5": 2, "6": 11, "7": 6, "8": 1}}, "structure_before_relaxing_made_from_the_r2scan_host": {"lattice_angstrom": [[11.048, -0.117, -0.36], [-0.117, 11.041, 0.111], [-0.36, 0.111, 11.042]], "positions_angstrom": {"Al1": [9.02, 8.22, 4.74], "Al2": [2.65, 10.62, 2.35], "Al3": [5.67, 11.03, 6.75], "Al4": [3.94, 6.44, 6.28], "Al5": [9.62, 8.71, 8.34], "Al6": [8.91, 4.61, 0.63], "Al7": [7.13, 10.67, 3.68], "Al8": [2.37, 8.99, 0.42], "Al9": [9.7, 0.18, 9.19], "Al10": [9.42, 9.19, 0.56], "Al11": [5.94, 4.72, 7.82], "Al12": [8.61, 5.56, 3.72], "Al13": [2.95, 0.6, 6.79], "Al14": [5.96, 3.73, -0.02], "Al15": [3.17, 3.67, 6.39], "Al16": [4.29, 1.49, 4.34], "Al17": [1.43, 1.29, 10.84], "Al18": [8.94, 4.15, 6.28], "Al19": [6.25, 3.6, 3.49], "O20": [9.26, 1.82, 7.86], "O21": [4.35, 4.64, -0.03], "O22": [7.74, 8.59, 0.64], "O23": [0.22, 1.42, 3.34], "O24": [2.82, 5.28, 5.41], "O25": [0.23, 1.05, 9.61], "O26": [1.49, 5.88, 9.6], "O27": [1.78, 10.68, 0.77], "O28": [10.72, 8.59, 4.51], "O29": [8.55, 9.6, 3.78], "O30": [1.68, 7.55, 1.0], "O31": [3.62, 2.22, 7.44], "O32": [5.72, 3.59, 1.79], "O33": [7.41, 3.96, 7.15], "O34": [0.45, 3.9, 3.93], "O35": [10.13, 4.37, 7.55], "O36": [9.65, 5.37, 5.15], "O37": [1.59, 2.4, 1.07], "O38": [5.91, 9.32, 3.54], "O39": [2.02, 10.0, 6.14], "O40": [4.87, 10.57, 10.47], "O41": [3.09, 2.7, 4.82], "O42": [5.23, 8.0, 10.44], "O43": [5.68, 3.58, 9.15], "O44": [5.26, 7.21, 1.98], "O45": [4.41, 4.82, 7.06], "O46": [6.75, -0.06, 1.81], "O47": [1.39, 3.78, 6.79], "O48": [5.86, 2.08, 4.12], "O49": [8.96, 2.95, 1.48], "O50": [6.36, 1.15, 7.88], "O51": [6.65, 2.02, -0.24], "O52": [7.15, 5.06, 0.29], "O53": [8.7, 8.13, 6.46], "O54": [7.9, 3.97, 3.88], "O55": [1.0, 6.65, 3.8], "O56": [8.74, 3.92, 9.99], "O57": [5.43, 5.19, 3.74], "O58": [5.74, 6.82, 6.0], "O59": [4.36, 0.34, 5.65], "O60": [9.51, 10.76, 1.37], "O61": [3.49, 7.51, 7.73], "O62": [1.48, 9.86, 3.4], "O63": [1.16, 7.09, 6.46], "O64": [2.97, 2.02, 10.27], "O65": [9.52, 2.61, 5.52], "O66": [2.39, 8.85, 9.79], "O67": [6.97, 10.97, 5.52], "O68": [7.81, 7.06, 4.05], "O69": [10.34, 8.38, 1.8], "O70": [2.74, 4.47, 2.14], "O71": [0.64, 3.54, 9.71], "O72": [1.23, 1.02, 7.15], "O73": [7.97, 8.18, 8.98], "O74": [3.69, 7.66, 4.8], "O75": [0.21, 9.27, 8.04], "O76": [6.46, 6.23, 8.55], "O77": [0.48, 5.0, 0.7], "O78": [8.52, 1.05, 3.35], "O79": [5.72, 9.39, 7.47], "O80": [10.39, -0.08, 5.23], "O81": [10.4, 7.07, 8.55], "O82": [3.71, 9.41, 1.6], "O83": [3.69, 10.89, 8.27], "O84": [8.41, 0.96, 10.11], "O85": [9.07, 6.34, 10.84], "O86": [3.33, 1.05, 2.92], "O87": [9.8, 9.58, 10.03], "O88": [9.45, 5.4, 2.22], "O89": [9.04, 10.43, 7.76], "Zr90": [1.86, 2.72, 3.06], "Zr91": [5.63, 7.43, 3.99], "Zr92": [5.73, 9.27, 1.1], "Zr93": [1.75, 8.39, 4.85], "Zr94": [8.14, 1.14, 1.0], "Zr95": [4.26, 9.05, 9.01], "Zr96": [6.95, 7.81, 7.28], "Zr97": [9.71, 2.69, 3.41], "Zr98": [2.29, 4.18, 0.01], "Zr99": [0.23, 2.64, 8.04], "Zr100": [0.19, 6.7, 1.95], "Zr101": [4.57, 1.44, 9.24], "Zr102": [10.38, 5.26, 9.42], "Zr103": [4.54, 5.3, 1.92], "Zr104": [7.62, 2.53, 8.98], "Zr105": [0.82, 5.32, 5.46], "Zr106": [10.43, 10.3, 3.2], "Zr107": [8.82, 0.69, 6.12], "Zr108": [1.4, 7.54, 8.45], "Zr109": [7.1, 7.05, 10.41], "C110": [0.46, 10.47, 6.82]}}, "gap_in_hse06_ev": 5.43, "gap_in_r2scan_ev": 4.22, "levels": [{"charges": "+1/0", "above_valence_edge_in_hse06_ev": 4.83, "below_conduction_edge_in_hse06_ev": 0.6, "above_valence_edge_in_r2scan_ev": 3.9}, {"charges": "0/−1", "above_valence_edge_in_hse06_ev": 3.47, "below_conduction_edge_in_hse06_ev": 1.96, "above_valence_edge_in_r2scan_ev": 2.59}, {"charges": "+1/−1", "above_valence_edge_in_hse06_ev": 4.15, "below_conduction_edge_in_hse06_ev": 1.28, "above_valence_edge_in_r2scan_ev": 3.24}], "vertical_levels": [{"from_charge": "0", "to_charge": "+1", "above_valence_edge_in_hse06_ev": 2.09, "below_conduction_edge_in_hse06_ev": 3.34}, {"from_charge": "−1", "to_charge": "0", "above_valence_edge_in_hse06_ev": 0.76, "below_conduction_edge_in_hse06_ev": 4.67}], "u_by_charge_in_hse06_ev": {"0": -1.36}, "states_in_hse06": [{"charge": "+1", "unpaired_electrons": 0, "lowest_of_the_charges_tried_at_fermi_levels": "below 4.15 eV", "formation_energy_in_r2scan_ev": 3.56, "correction_included_in_hse06_ev": 0.08, "bonds_of_the_added_C": "O at 1.25, O at 1.29, O at 1.32 Å", "other_minima": [{"uncorrected_energy_over_this_in_hse06_ev": 0.08, "unpaired_electrons": 0}], "unpaired_electrons_tried_in_either_method": [0], "starts": {"HSE06": 3, "r²SCAN": 8}, "largest_force_ev_per_angstrom": 0.01, "relaxed_positions_of_atoms_that_moved_over_0.15_angstrom": {"Al13": [3.08, 0.7, 6.84], "O24": [2.72, 5.27, 5.53], "O39": [1.96, 9.94, 6.37], "O47": [1.34, 3.59, 6.75], "O72": [1.26, 0.62, 7.25], "O75": [0.43, 9.56, 7.92], "O80": [10.43, 0.05, 5.05], "O81": [10.52, 7.23, 8.54], "Zr93": [1.62, 8.23, 4.82], "Zr105": [0.73, 5.23, 5.56], "Zr107": [8.96, 0.62, 6.06], "C110": [1.09, 10.35, 7.22]}}, {"charge": "0", "unpaired_electrons": 1, "carriers": "on or beside the defect", "formation_energy_in_r2scan_ev": 7.46, "bonds_of_the_added_C": "O at 1.34, O at 1.37, O at 1.40 Å", "atoms_with_most_spin": [{"atom": "C110", "spin": 0.64}], "other_minima": [{"uncorrected_energy_over_this_in_hse06_ev": -0.28, "unpaired_electrons": 1, "carriers": "some trapped elsewhere in the film"}], "unpaired_electrons_tried_in_either_method": [1], "starts": {"HSE06": 2, "r²SCAN": 16}, "largest_force_ev_per_angstrom": 0.02, "relaxed_positions_of_atoms_that_moved_over_0.15_angstrom": {"O23": [0.28, 1.42, 3.07], "O39": [1.86, 9.93, 6.4], "O47": [1.31, 3.65, 6.75], "O48": [5.76, 2.2, 4.25], "O64": [3.0, 1.85, 10.25], "O72": [1.13, 0.65, 7.27], "O75": [0.38, 9.49, 8.06], "O78": [8.2, 1.17, 3.16], "O80": [10.21, 0.45, 4.71], "O81": [10.49, 7.19, 8.51], "Zr97": [9.72, 2.43, 3.51], "C110": [0.75, 10.34, 7.1]}}, {"charge": "−1", "unpaired_electrons": 0, "carriers": "on or beside the defect", "lowest_of_the_charges_tried_at_fermi_levels": "above 4.15 eV", "formation_energy_in_r2scan_ev": 10.04, "correction_included_in_hse06_ev": 0.12, "bonds_of_the_added_C": "O at 1.29, O at 1.31, Zr at 2.60 Å", "other_minima": [{"uncorrected_energy_over_this_in_hse06_ev": 0.07, "unpaired_electrons": 0}, {"uncorrected_energy_over_this_in_hse06_ev": 0.45, "unpaired_electrons": 0}], "unpaired_electrons_tried_in_either_method": [0, 2], "starts": {"HSE06": 3, "r²SCAN": 26}, "largest_force_ev_per_angstrom": 0.02, "relaxed_positions_of_atoms_that_moved_over_0.15_angstrom": {"Al1": [8.92, 8.23, 4.56], "Al3": [5.8, 11.15, 6.66], "Al5": [9.69, 8.69, 8.58], "Al13": [2.83, 0.83, 6.89], "O20": [9.28, 1.67, 7.9], "O23": [0.34, 1.39, 2.99], "O28": [10.64, 8.56, 4.37], "O29": [8.55, 9.63, 3.61], "O38": [5.93, 9.4, 3.95], "O39": [1.43, 9.9, 6.31], "O41": [2.95, 2.67, 4.9], "O42": [5.26, 8.03, 10.24], "O46": [6.7, -0.27, 1.73], "O47": [1.39, 3.97, 6.9], "O48": [5.72, 2.2, 4.36], "O53": [8.52, 8.22, 6.24], "O54": [7.97, 3.92, 4.05], "O59": [4.26, 0.35, 5.77], "O65": [9.64, 2.54, 5.62], "O67": [7.26, 11.1, 5.63], "O68": [7.8, 7.0, 3.9], "O72": [1.15, 1.29, 7.0], "O73": [8.06, 8.05, 8.95], "O78": [8.06, 1.23, 3.12], "O80": [10.16, 0.42, 4.44], "O81": [10.54, 7.1, 8.64], "O83": [3.4, 10.98, 8.37], "O89": [9.02, 10.26, 7.95], "Zr92": [5.72, 9.22, 0.91], "Zr93": [1.64, 8.29, 4.85], "Zr95": [4.21, 9.17, 8.9], "Zr97": [9.76, 2.3, 3.54], "Zr106": [10.53, 10.22, 3.02], "Zr107": [9.34, 0.36, 6.21], "Zr108": [1.52, 7.39, 8.46], "C110": [0.28, 10.01, 6.95]}}]}